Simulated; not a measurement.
{"formula": "Sr2CoMoO6", "space_group": "Fm-3m", "property": "refractive index and optical absorption", "method": {"name": "r²SCAN+U by independent particles, moved to HSE06's gap, without excitons, local fields, phonons or spin–orbit coupling", "program": "dft", "known_error": "We have no test on magnets, and in our tests on 54 other crystals with direct gaps over 1.2 eV, it missed the refractive index measured below the gap by 3% on average."}, "notes": ["In a magnet one shift for all transitions is crude, and those within an ion's own shell, which colour many such crystals, are missing. Its magnetic order, with its orbitals, has less symmetry than the given structure, and so adds to any difference between polarisations. Domains, or warmth, would average that part out.", "The onsets share the error of HSE06's gap. In our tests on 44 magnetic insulators of 3d metals, HSE06 missed the measured gap, mostly an edge of absorption, by 0.7 eV on average, and was usually too wide.", "The remaining notes are on the crystal's structure and ground state.", "In our tests on oxides, the gap in r²SCAN with a U missed measured ones by 0.5 eV on average, and was about as often too wide as too narrow.", "r²SCAN+U can choose the wrong magnetic order, or give one to a crystal that really has none."], "caution": "Some of these results are doubtful; see the notes after them.", "structure": {"cell": {"a": 7.918}, "sites": [["Sr", "8c", 0.25, 0.25, 0.25], ["Co", "4a", 0, 0, 0], ["Mo", "4b", 0.5, 0.5, 0.5], ["O", "24e", 0.259, 0, 0]], "relaxed_in": "r²SCAN+U (U = 2.3 eV on Co and 2.7 eV on Mo)", "starting_structure": "a calculated one from the Materials Project"}, "values": {"refractive_index_at_long_wavelengths": 2.33, "electronic_permittivity": 5.44, "refractive_index_at_589_nm": 2.53, "abbe_number": null, "onset_of_direct_absorption_at_1_per_μm_eV": 2.63, "onset_above_band_gap_eV": 0.37, "onset_of_direct_absorption_at_10_per_μm_eV": 2.78, "direct_absorption_at_589_nm_per_μm": 0, "efficiency_of_an_ideal_solar_cell_0.5_μm_thick_by_direct_absorption_percent": 8.7}, "ground_state": {"method": "r²SCAN+U", "program": "dft", "energy_above_hull_meV_per_atom": 9, "magnetic_order": "antiferromagnetic"}, "notes_on_the_results": {"notes": ["Every transition is moved up by 0.59 eV, which makes the least direct gap 2.49 eV, as in HSE06. The band gap in HSE06 is 2.26 eV, and without phonons nothing is absorbed between the two.", "The transition across r²SCAN+U's least direct gap is forbidden or nearly so: its Kane energy 2|p|²/m is under 0.01 eV. The first transition at that point whose mean Kane energy is 1 eV or more lies 1.79 eV higher.", "Some polarisation reaches 1 per μm at 2.59 eV, and at 2.75 eV all of them do, a spread of 0.16 eV.", "Up to 9 eV, the mean ε₂, smoothed, has peaks of 4.2 at 3.2 eV, 8.2 at 4.9 eV and 5.8 at 5.7 eV.", "The mean index rises by 0.2786 from 656 to 486 nm, for an Abbe number of 5.5, which doesn't count, since the crystal absorbs at or near those wavelengths.", "Sunlight (AM1.5G) offers 9.6 mA/cm² above the band gap of 2.26 eV, of which a film 500 nm thick on a mirror, with no reflection at its front, absorbs 4.9. With only the radiative loss of a perfect absorber with that gap, a film's efficiency would be 8.7%.", "The order of its spins splits polarisations that the given structure makes alike, so the spread of the onsets is unsure, and the birefringence may owe something to that order.", "The remaining notes are on the crystal's structure and ground state.", "The crystal lies 9 meV per atom above another structure of this formula, one from the Materials Project in space group I4/m."]}, "run_times": {"this_property": ["HSE06 single point with band energies (20 atoms, 30 k-points, bands at 2 k-points, spin-polarised): 11 min on 16 vCPUs (AMD EPYC).", "r²SCAN+U single point with independent-particle optics, 2 runs (20 atoms, 200 k-points, spin-polarised): 58 s (1 k-point for the optics, 68 empty bands) and 20 min (96 empty bands) on 16 vCPUs (AMD EPYC).", "Together these used 8.8 vCPU-hours."]}}